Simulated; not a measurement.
{"material": "amorphous Ge₁₃Te₅₅Se₃₂", "nominal_atomic_percent": {"Ge": 13.0, "Se": 32.0, "Te": 55.0}, "how_its_cells_were_made": "A learned potential (a NEP) cooled 6 melts of about 100 atoms (starting temperature 1200 K) at 0.7 K/ps, under 0.3 GPa, and another, PET-MAD, annealed them. VASP, in r²SCAN+rVV10 without spin, then relaxed each glass's atoms and volume at 0 K. The melts were cooled under a load, which was chosen to bring six trial glasses near their measured densities. So fast a quench leaves more disorder than a real glass has, and the composition may really crystallise or unmix.", "cell": "Number 1 of 6. One cell's values scatter about the glass's.", "atoms_in_the_cell": {"Ge": 13, "Se": 32, "Te": 55}, "structure": {"method": "A learned potential's quench, last relaxed in r²SCAN+rVV10 by our DFT code.", "cubic_cell_side_angstrom": 14.997, "positions_angstrom": {"Ge": [[12.83, 8.83, 1.7], [1.83, 8.66, 12.87], [4.39, 2.82, 13.92], [14.84, 2.88, 3.11], [6.3, 2.69, 8.89], [8.85, 3.1, 6.29], [12.43, 2.36, 1.21], [1.28, 7.64, 0.84], [3.29, 1.3, 3.93], [9.13, 1.04, 10.9], [3.59, 14.81, 0.36], [3.41, 12.49, 2.75], [2.59, 5.21, 3.73]], "Se": [[4.25, 3.41, 3.57], [9.86, 7.74, 7.79], [9.08, 1.12, 13.28], [4.74, 14.73, 2.59], [6.54, 3.49, 6.69], [1.03, 0.82, 3.43], [3.46, 6.91, 5.01], [8.2, 3.15, 10.21], [14.16, 8.26, 8.3], [3.71, 4.93, 13.26], [14.46, 3.57, 0.86], [5.0, 14.3, 13.51], [11.56, 9.53, 3.56], [0.33, 7.0, 13.73], [2.54, 1.88, 0.17], [9.38, 0.78, 6.2], [2.63, 9.42, 14.97], [10.37, 3.52, 0.87], [12.17, 0.38, 14.92], [6.46, 2.62, 0.03], [11.81, 6.72, 1.26], [4.84, 10.68, 2.63], [12.66, 2.02, 3.56], [10.3, 4.15, 7.87], [5.76, 0.33, 9.09], [3.47, 7.8, 11.42], [0.75, 10.33, 11.5], [0.54, 4.47, 4.72], [0.02, 8.56, 2.61], [1.84, 12.17, 4.45], [2.46, 5.64, 1.4], [2.17, 12.93, 0.75]], "Te": [[11.74, 1.11, 10.77], [2.28, 6.55, 7.55], [8.88, 4.0, 3.83], [6.37, 7.49, 3.16], [5.71, 7.35, 8.37], [12.25, 0.21, 8.15], [6.45, 4.93, 1.26], [5.72, 10.7, 14.46], [3.22, 0.21, 6.29], [8.24, 6.8, 9.48], [8.91, 10.94, 1.89], [14.16, 4.17, 9.6], [4.4, 11.59, 10.07], [12.23, 10.45, 14.69], [7.57, 12.64, 0.15], [10.39, 12.49, 11.41], [0.78, 3.23, 11.7], [12.45, 4.25, 6.51], [11.98, 6.39, 4.82], [6.74, 9.76, 12.03], [12.85, 8.9, 6.11], [7.95, 7.78, 0.86], [9.29, 6.4, 13.09], [3.68, 10.73, 5.75], [4.38, 1.27, 11.83], [13.25, 13.86, 5.08], [6.65, 9.07, 6.47], [5.74, 6.53, 14.09], [8.97, 6.66, 4.5], [2.47, 12.15, 12.04], [12.84, 8.37, 10.48], [8.1, 13.65, 10.41], [5.83, 14.47, 6.68], [11.22, 12.68, 3.34], [11.94, 12.14, 8.94], [13.99, 11.77, 6.69], [14.17, 12.24, 13.92], [7.72, 11.21, 8.05], [2.58, 10.48, 8.26], [10.1, 9.82, 9.38], [4.27, 3.95, 9.97], [9.64, 12.12, 5.77], [7.9, 0.41, 4.14], [9.24, 9.23, 13.17], [2.85, 3.83, 7.57], [12.01, 5.71, 10.52], [7.37, 11.47, 4.14], [12.02, 6.35, 13.72], [14.88, 1.13, 7.89], [1.07, 14.4, 9.7], [14.32, 14.22, 0.81], [1.49, 6.37, 10.42], [9.92, 0.04, 2.31], [0.02, 0.59, 11.99], [10.49, 3.32, 13.32]]}}, "density": {"method": "The volume that VASP's r²SCAN+rVV10 gave after the learned potential's quench.", "known_error": "It was about 4% under the measured density in 32 chalcogenide glasses and films.", "g_per_cm3": 5.16}, "thermal_conductivity": {"method": "Calculated by the harmonic theory of Allen and Feldman, in r²SCAN+rVV10 without spin, by our plane-wave PAW DFT code. That relaxed the cell's atoms again at its volume, to 0.003 eV/Å, and found its force constants by perturbation theory, at 300 eV and Γ. They were interpolated to 4×4×4 wavevectors, with the long-ranged forces of the Born charges. A mode's diffusivity sums its couplings to the others by the heat flux, and we gave that sum's delta function a Gaussian's standard deviation of 0.29 meV, which is four spacings of the lower half of the modes. The modes have Bose–Einstein statistics, and the structure is frozen at every temperature. Anharmonicity, the long free paths of sound waves, any electrons' heat and a film's interfaces are left out.", "known_error": "It usually reads low, and it failed its check on changes. For about 35 chalcogenide glasses and films at room temperature, it gave a median of about 0.75 of the measured value, and 0.6 to 1.15 for eight in ten. Most bulk selenides read about 0.7, as did Ge₂Sb₂Te₅, the best-measured film, while one laboratory's films and two Te-rich glasses mostly read high. It followed the changes among bulk Ge–Ga–Se glasses, but among like tellurides it did worse than assuming none. Other temperatures are unchecked, and many such glasses soften or crystallise below 600 K.", "at_300_k_w_per_m_k": 0.131, "along_x_y_and_z_at_300_k_w_per_m_k": [0.114, 0.136, 0.143], "by_temperature_w_per_m_k": {"100 K": 0.123, "150 K": 0.128, "200 K": 0.129, "250 K": 0.13, "300 K": 0.131, "400 K": 0.131, "500 K": 0.131, "600 K": 0.132}}, "dielectric_response": {"method": "Perturbation theory in r²SCAN+rVV10 by our DFT code, on one shifted k-point, with the ions' part from the harmonic modes at Γ. One soft mode can dominate that part in a cell.", "known_error": "These weren't checked against measurements, and defect levels in a quenched cell's gap can inflate them. In 99 chalcogenide cells the electronic constant was a median 6% above that of a method in VASP, and the static one 9%. In this cell, the program warned that the k-points may be too few for this response.", "electronic_dielectric_constant": 14.7, "static_dielectric_constant": 27.2, "mean_born_charges_e": {"Ge": 2.74, "Se": -1.54, "Te": 0.25}}, "run_times": ["r²SCAN+rVV10 relaxation, perturbation theory with a field and Allen–Feldman sums in our DFT code (100 atoms): 3,104 s on 16 vCPUs (AMD EPYC)."]}